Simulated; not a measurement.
{"material": "amorphous SiO₂/largely crystalline HfO₂ with an oxide layer of 75% W and 25% Pb", "family": "dipole layers between amorphous silica and largely crystalline hafnia", "design": {"dopant": "Pb", "codopant": "W", "share": 75}, "added_cations_1e14_per_cm2": {"Pb": 1.81, "W": 5.44}, "method": "Learned potentials made this structure. NEP89 quenched the two films, and PET-MAD relaxed them, and then, with every mass set to 25 u, melted the middle of the stack at 5000 K, held it at 3200 K for 4.5 ps, cooled it to 1400 K in 9 ps and then to 100 K, and relaxed it. r²SCAN at 500 eV (PAW, Γ point, dipole correction) then relaxed it for up to 12 steps, towards 0.12 eV/Å. Atoms tagged 0 stayed where the potentials put them, and those tagged 2 moved as one body. The undoped stacks' and crystalline oxides' values were calculated beforehand in the DFT code, with the same PAW files. A threshold shift is the vacuum step of a blank, which is the same stack with a layer of HfO₂, less this stack's.", "check_against_measurements": "This method missed its check: for six elements, differences between mean shifts were 0.32 V off, where 0.25 was allowed and predicting no change gives 0.44. That supports a large change's direction, and not its size. The other quantities are unchecked. No measured shift was compared for Pb. No measured shift was compared for W.", "limits": "There is no silicon channel, gate metal or fixed charge, and the layer was put at the interface by hand. The potentials have no explicit long-range electrostatics. PET-MAD's energies favour large dipoles more than r²SCAN's do, so it probably exaggerates differences between layers. The slab's free faces can set its gap. The melt's height is fixed by an assumed volume for each oxide, which the added thickness mostly repeats.", "note": "This is one small glass. Its step scatters from glass to glass by 0.6 to 1.2 V, depending on the layer, so only the mean of many is a prediction. A state's shares are as the DFT code divides it among the atoms, and another division would give other shares.", "zero_of_the_shifts": "The blank only adds HfO₂ to HfO₂, which should shift nothing, yet its vacuum step lies 0.26 ± 0.05 V from that of the stack with no layer, for an unknown cause. So the zero of these shifts is unsure by about that much, and those from the blank were mostly more negative than the measured ones.", "threshold_shift_of_all_cells_V": {"mean": -0.523, "standard_error": 0.065, "cells": 128, "mean_from_the_stack_with_no_layer": -0.258}, "r2SCAN": {"vacuum_step_hafnia_less_silica_eV": 0.042, "slab_gap_eV": 1.48, "highest_filled_state_shares": {"O": 0.96, "Si": 0.0, "Hf": 0.04, "W": 0.0, "Pb": 0.0}, "lowest_empty_state_shares": {"O": 0.34, "Si": 0.02, "Hf": 0.0, "W": 0.63, "Pb": 0.0}, "threshold_shift_V": -1.318, "largest_force_left_eV_per_angstrom": 0.069, "dopants": {"Pb": {"effective_coordination_number": 2.92, "oxygen_bond_angstrom": 2.279, "share_of_its_oxygens_on_Si": 0.33, "share_of_its_oxygens_on_Hf": 0.0}, "W": {"effective_coordination_number": 4.4, "oxygen_bond_angstrom": 1.827, "share_of_its_oxygens_on_Si": 0.12, "share_of_its_oxygens_on_Hf": 0.6}}, "Si_O_Si_bridges": 45, "oxygens_on_one_Si": 6, "O_O_bonds": 0}, "structure_from_the_learned_potentials": {"cell_angstrom": [10.5, 10.5, 31.0], "elements": "O O O O O O Si O Si Si Si O O O O O Si Si Si O O O O O O Si Si Si O O O Si O O O O Si O O O O Si O O O O Si Si O O Si Si O O Si O O O O O Si Si Si Si O O O Si O O O Si O O Hf O O Hf Hf Hf O O O Hf O O O O Hf O O O Hf O O Hf O O O O Hf O Hf O O Hf O O O O O O Hf Hf Hf O Hf Hf O O O Hf Hf O Hf O O O Hf O Hf O O O O O O O O Hf Hf O O Hf O O O O O W O W O O W Pb O O O O O O O O O W Pb O O W O W", "tags": "0100011001001011101011011001110111101000011011110111000011000001101010102222111211211221221221212221112212222111221111111222111212112121212222111111111111111111111111111111", "positions_angstrom": [[2.609, 7.785, 8.526], [7.655, 5.029, 11.079], [5.663, 5.964, 8.743], [4.306, 8.141, 6.578], [8.296, 1.01, 6.415], [9.902, 8.379, 14.57], [7.964, 3.845, 13.829], [8.242, 5.737, 7.738], [5.286, 4.387, 8.677], [0.37, 3.752, 12.378], [10.488, 8.053, 6.692], [6.395, 3.799, 7.668], [4.1, 1.373, 13.043], [2.153, 3.563, 5.958], [5.536, 3.76, 10.188], [1.188, 9.686, 9.811], [2.479, 1.44, 13.426], [8.825, 5.439, 6.252], [1.258, 8.131, 9.355], [3.838, 4.085, 8.015], [4.6, 0.699, 10.588], [1.138, 5.216, 12.446], [0.274, 1.742, 6.248], [7.672, 2.31, 10.787], [4.278, 9.05, 12.095], [6.728, 1.001, 6.745], [0.624, 3.317, 6.492], [4.436, 7.438, 12.426], [7.739, 7.221, 9.947], [9.708, 0.569, 10.95], [6.477, 1.127, 8.373], [5.758, 0.21, 9.533], [1.469, 2.674, 12.938], [7.058, 10.297, 10.443], [6.711, 3.572, 12.829], [6.797, 8.0, 7.762], [1.022, 3.434, 9.598], [1.538, 8.068, 6.174], [9.853, 0.628, 8.443], [2.889, 5.972, 6.503], [6.051, 10.086, 6.321], [1.974, 5.846, 11.151], [1.35, 1.826, 9.698], [4.785, 4.361, 5.598], [2.221, 0.222, 12.29], [2.097, 4.593, 10.086], [3.874, 0.126, 11.938], [0.311, 0.552, 9.743], [9.567, 6.902, 5.954], [10.421, 3.566, 10.82], [8.083, 0.789, 11.255], [7.404, 6.61, 11.394], [9.976, 4.324, 5.922], [4.895, 9.647, 8.643], [7.15, 6.618, 8.556], [6.222, 2.207, 5.761], [5.928, 6.978, 11.917], [1.111, 7.099, 10.592], [7.487, 4.775, 5.489], [0.604, 3.731, 8.047], [3.409, 4.463, 6.481], [5.507, 8.925, 7.324], [6.265, 3.812, 6.047], [6.835, 3.627, 11.184], [3.409, 6.455, 11.563], [0.049, 7.833, 8.344], [9.494, 3.661, 13.255], [2.859, 7.511, 6.943], [10.052, 4.784, 17.744], [9.984, 9.557, 6.343], [8.004, 0.537, 12.832], [9.77, 0.587, 6.836], [8.854, 3.542, 23.497], [1.862, 8.792, 23.504], [7.105, 10.206, 23.982], [3.605, 1.146, 25.511], [4.035, 1.806, 17.769], [3.804, 8.857, 20.423], [1.874, 0.811, 20.931], [5.356, 2.293, 25.085], [0.942, 9.811, 16.484], [5.131, 5.433, 19.586], [3.61, 8.838, 25.462], [10.405, 8.886, 20.14], [3.833, 9.935, 17.046], [1.858, 6.071, 23.694], [7.108, 6.397, 25.506], [5.738, 7.954, 20.445], [7.106, 4.956, 23.981], [1.857, 3.543, 23.5], [7.447, 2.359, 21.29], [5.36, 3.54, 23.498], [3.606, 10.205, 23.985], [5.477, 2.905, 19.954], [8.856, 8.79, 23.5], [7.297, 3.374, 19.421], [0.108, 6.397, 25.508], [5.355, 0.819, 23.696], [7.107, 1.148, 25.507], [9.502, 2.231, 17.019], [2.295, 1.045, 17.053], [1.896, 9.424, 19.924], [8.856, 2.294, 25.082], [3.608, 3.588, 25.456], [3.21, 2.295, 21.241], [1.859, 7.542, 25.086], [1.857, 0.82, 23.696], [0.106, 1.148, 25.509], [3.609, 6.395, 25.507], [3.644, 10.393, 21.78], [0.547, 2.26, 21.484], [1.601, 7.1, 16.003], [0.107, 10.207, 23.985], [3.607, 4.956, 23.98], [9.026, 6.181, 21.465], [8.939, 10.361, 19.898], [5.319, 1.537, 21.305], [7.098, 9.366, 19.978], [7.061, 5.688, 21.944], [0.102, 4.939, 21.88], [5.12, 0.16, 19.701], [5.358, 7.543, 25.082], [1.857, 2.293, 25.084], [0.106, 8.838, 25.46], [5.132, 6.245, 21.504], [3.547, 7.445, 21.638], [6.901, 10.42, 21.713], [8.857, 0.817, 23.694], [1.897, 3.907, 21.443], [5.355, 8.791, 23.497], [8.4, 6.11, 18.16], [1.446, 4.068, 19.465], [5.358, 6.068, 23.692], [0.146, 10.322, 21.735], [7.104, 8.839, 25.457], [3.622, 4.894, 21.877], [7.107, 3.59, 25.458], [4.323, 5.567, 16.758], [0.104, 3.59, 25.455], [0.107, 4.958, 23.982], [8.858, 7.543, 25.085], [8.858, 6.07, 23.694], [3.831, 7.704, 18.552], [9.19, 1.411, 21.26], [9.109, 6.922, 16.262], [7.758, 2.812, 15.05], [7.147, 1.745, 18.11], [8.537, 5.07, 19.89], [8.581, 0.071, 15.818], [0.312, 3.271, 18.314], [8.432, 7.699, 19.844], [7.953, 1.595, 16.418], [6.584, 9.67, 18.042], [10.482, 7.523, 21.427], [0.29, 8.158, 16.4], [3.063, 5.499, 14.86], [2.264, 1.211, 14.991], [7.886, 5.357, 14.448], [9.413, 2.619, 19.498], [4.171, 7.121, 13.964], [6.043, 0.935, 16.055], [8.466, 7.116, 12.555], [7.003, 8.067, 14.749], [7.232, 4.6, 17.782], [1.466, 2.933, 16.94], [5.01, 6.449, 18.116], [9.912, 0.201, 13.793], [1.352, 1.32, 18.909], [6.609, 7.133, 17.688], [5.237, 0.386, 17.579], [10.488, 7.928, 18.172], [8.387, 7.169, 14.449]]}, "structure_after_r2SCAN": {"cell_angstrom": [10.5, 10.5, 31.0], "elements": "O O O O O O Si O Si Si Si O O O O O Si Si Si O O O O O O Si Si Si O O O Si O O O O Si O O O O Si O O O O Si Si O O Si Si O O Si O O O O O Si Si Si Si O O O Si O O O Si O O Hf O O Hf Hf Hf O O O Hf O O O O Hf O O O Hf O O Hf O O O O Hf O Hf O O Hf O O O O O O Hf Hf Hf O Hf Hf O O O Hf Hf O Hf O O O Hf O Hf O O O O O O O O Hf Hf O O Hf O O O O O W O W O O W Pb O O O O O O O O O W Pb O O W O W", "tags": "0100011001001011101011011001110111101000011011110111000011000001101010102222111211211221221221212221112212222111221111111222111212112121212222111111111111111111111111111111", "positions_angstrom": [[2.609, 7.785, 8.526], [7.625, 4.975, 11.015], [5.663, 5.964, 8.743], [4.306, 8.141, 6.578], [8.296, 1.01, 6.415], [9.864, 8.181, 14.468], [7.898, 3.728, 13.78], [8.242, 5.737, 7.738], [5.286, 4.387, 8.677], [0.315, 3.701, 12.347], [10.488, 8.053, 6.692], [6.395, 3.799, 7.668], [4.024, 1.286, 13.057], [2.153, 3.563, 5.958], [5.508, 3.716, 10.159], [1.201, 9.68, 9.768], [2.381, 1.332, 13.334], [8.825, 5.439, 6.252], [1.257, 8.121, 9.355], [3.838, 4.085, 8.015], [4.652, 0.678, 10.61], [1.086, 5.165, 12.418], [0.274, 1.742, 6.248], [7.683, 2.268, 10.699], [4.271, 8.997, 12.069], [6.728, 1.001, 6.745], [0.624, 3.317, 6.492], [4.43, 7.387, 12.406], [7.755, 7.201, 9.936], [9.725, 0.549, 10.935], [6.477, 1.127, 8.373], [5.782, 0.191, 9.532], [1.411, 2.604, 12.867], [7.099, 10.246, 10.391], [6.671, 3.46, 12.746], [6.797, 8.0, 7.762], [1.009, 3.417, 9.593], [1.538, 8.068, 6.174], [9.853, 0.628, 8.443], [2.889, 5.972, 6.503], [6.051, 10.086, 6.321], [1.937, 5.819, 11.151], [1.36, 1.817, 9.679], [4.785, 4.361, 5.598], [2.202, 0.171, 12.129], [2.076, 4.577, 10.077], [3.869, 0.072, 11.913], [0.324, 0.542, 9.735], [9.567, 6.902, 5.954], [10.381, 3.539, 10.78], [8.099, 0.76, 11.216], [7.384, 6.551, 11.354], [9.976, 4.324, 5.922], [4.895, 9.647, 8.643], [7.15, 6.618, 8.556], [6.222, 2.207, 5.761], [5.901, 6.916, 11.851], [1.103, 7.092, 10.591], [7.487, 4.775, 5.489], [0.604, 3.731, 8.047], [3.409, 4.463, 6.481], [5.507, 8.925, 7.324], [6.265, 3.812, 6.047], [6.828, 3.563, 11.122], [3.376, 6.406, 11.567], [0.049, 7.833, 8.344], [9.438, 3.612, 13.212], [2.859, 7.511, 6.943], [9.883, 4.477, 17.503], [9.984, 9.557, 6.343], [7.979, 0.53, 12.784], [9.77, 0.587, 6.836], [8.697, 3.151, 23.26], [1.704, 8.402, 23.267], [6.947, 9.816, 23.746], [3.447, 0.756, 25.274], [3.858, 1.539, 17.646], [3.662, 8.549, 20.147], [1.718, 0.477, 20.764], [5.199, 1.903, 24.848], [0.797, 9.571, 16.404], [5.059, 5.146, 19.382], [3.452, 8.447, 25.226], [10.26, 8.565, 19.94], [3.692, 9.704, 16.778], [1.7, 5.68, 23.458], [6.95, 6.007, 25.27], [5.614, 7.646, 20.208], [6.948, 4.566, 23.744], [1.699, 3.152, 23.263], [7.279, 2.012, 21.091], [5.202, 3.149, 23.262], [3.448, 9.815, 23.749], [5.299, 2.618, 19.806], [8.698, 8.4, 23.264], [7.106, 3.134, 19.296], [-0.05, 6.007, 25.272], [5.197, 0.429, 23.46], [6.949, 0.757, 25.27], [9.377, 1.887, 16.864], [2.123, 0.796, 16.924], [1.753, 9.142, 19.683], [8.698, 1.904, 24.845], [3.45, 3.198, 25.22], [3.044, 1.962, 21.032], [1.701, 7.151, 24.85], [1.699, 0.43, 23.459], [-0.052, 0.758, 25.272], [3.451, 6.005, 25.27], [3.511, 10.049, 21.546], [0.389, 1.933, 21.276], [1.605, 6.894, 15.812], [-0.051, 9.817, 23.748], [3.449, 4.566, 23.744], [8.9, 5.878, 21.288], [8.791, 10.055, 19.672], [5.167, 1.212, 21.122], [6.951, 9.073, 19.723], [6.905, 5.324, 21.696], [-0.06, 4.604, 21.655], [4.994, -0.135, 19.467], [5.2, 7.152, 24.846], [1.699, 1.903, 24.848], [-0.052, 8.448, 25.223], [4.979, 5.948, 21.3], [3.368, 7.13, 21.325], [6.738, 10.064, 21.48], [8.699, 0.427, 23.458], [1.749, 3.587, 21.224], [5.197, 8.401, 23.261], [8.299, 5.818, 17.997], [1.272, 3.803, 19.265], [5.2, 5.678, 23.455], [-0.019, 9.985, 21.52], [6.946, 8.449, 25.22], [3.476, 4.574, 21.637], [6.949, 3.2, 25.222], [4.348, 5.258, 16.533], [-0.054, 3.199, 25.219], [-0.051, 4.567, 23.745], [8.7, 7.152, 24.849], [8.7, 5.679, 23.458], [3.775, 7.422, 18.257], [9.038, 1.088, 21.051], [9.057, 6.732, 16.154], [7.686, 2.681, 14.974], [6.988, 1.524, 17.955], [8.437, 4.781, 19.706], [8.364, -0.162, 15.63], [0.139, 2.981, 18.136], [8.319, 7.416, 19.608], [7.781, 1.367, 16.271], [6.441, 9.447, 17.771], [10.366, 7.2, 21.212], [0.258, 7.879, 16.281], [3.081, 5.365, 14.702], [2.05, 0.961, 14.841], [7.736, 5.247, 14.365], [9.249, 2.34, 19.318], [4.203, 7.048, 13.941], [5.868, 0.797, 15.865], [8.459, 7.025, 12.493], [6.943, 7.972, 14.652], [7.059, 4.363, 17.633], [1.313, 2.66, 16.763], [4.983, 6.167, 17.907], [9.852, 0.021, 13.802], [1.163, 1.051, 18.735], [6.561, 6.905, 17.491], [5.077, 0.146, 17.373], [10.502, 7.553, 18.034], [8.308, 7.036, 14.378]]}, "run_times": ["melt and quench of 2 cells with the learned potential PET-MAD, 64 runs (172 atoms): 2,232 to 5,396 s each on 4 vCPUs (AMD EPYC, Intel Xeon).", "r²SCAN relaxation, 128 runs (172 atoms): 120 to 1,000 s each on 16 vCPUs (AMD EPYC, Intel Xeon).", "HSE06 single point, 4 runs (172 atoms): 479 to 562 s each on 16 vCPUs (AMD EPYC)."]}